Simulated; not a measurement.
{"formula": "MgFe2SbO6", "space_group": "P1", "property": "spontaneous polarisation and its reversal", "method": {"name": "r²SCAN+U (U = 2.5 eV on Fe), with a search for a non-polar structure from which the Berry phase could be followed, at 0 K", "program": "The DFT code, with our own scripts for that search", "known_error": "The error of these figures isn't known, since our tests against measurement counted no such run."}, "notes": ["References were sought only in the crystal's primitive cell. An antipolar order that needs a larger cell wasn't tried, and could lie far lower, even below the crystal.", "The search can miss a real ferroelectric, as in our tests it did NaNO₂, which reverses by turning its groups.", "The values leave out spin–orbit coupling.", "The remaining notes are on the crystal's structure and ground state.", "In our tests on oxides, the gap in r²SCAN with a U missed measured ones by 0.5 eV on average, and was about as often too wide as too narrow.", "r²SCAN+U can choose the wrong magnetic order, or give one to a crystal that really has none.", "With a U, an order of the d orbitals can distort a crystal far more than it really does."], "caution": "Some of these results are doubtful; see the notes after them.", "structure": {"cell": {"a": 5.172, "b": 5.215, "c": 5.487, "alpha": 61.87, "beta": 62.41, "gamma": 60.36}, "sites": [["Mg", "1a", 0, 0, 0], ["Fe", "1a", 0.2135, 0.2055, 0.3613], ["Fe", "1a", 0.7096, 0.7097, 0.8688], ["Sb", "1a", 0.5047, 0.5047, 0.4846], ["O", "1a", 0.1153, 0.7743, 0.6918], ["O", "1a", 0.3134, 0.6106, 0.1888], ["O", "1a", 0.4134, 0.1139, 0.6874], ["O", "1a", 0.6157, 0.8828, 0.1936], ["O", "1a", 0.7769, 0.415, 0.696], ["O", "1a", 0.8898, 0.305, 0.1978]], "relaxed_in": "r²SCAN+U (U = 2.5 eV on Fe)", "starting_structure": "a calculated one from the Alexandria database"}, "values": {"spontaneous_polarisation_μC_per_cm2": null, "switching_barrier_upper_bound_meV_per_atom": null, "polar_well_depth_upper_bound_meV_per_atom": null, "ideal_switching_field_upper_bound_MV_per_cm": null}, "ground_state": {"method": "r²SCAN+U", "program": "dft", "energy_above_hull_meV_per_atom": 43, "magnetic_order": "ferrimagnetic"}, "notes_on_the_results": {"notes": ["Those differ slightly, which adds to the error of any difference between the runs, and can by itself fail a check.", "This run failed a check, so its figures are only in these notes, as calculated, and aren't given as values. The non-polar structure that was found is so distant that, without a firm path to it, it says little of the polar well.", "No polarisation or barrier is given. The reference is a non-polar structure halfway to the reversed crystal, but a point on the way to it couldn't be calculated. Each atom is taken straight to a nearby place of its kind in the reversed copy, so routes on which a group turns far, and most on which layers slide, aren't tried.", "Relaxed with its symmetry held, the reference has space group C2/m, and came out 341 meV per atom above the crystal.", "With its own axes and origin, it has a = 7.657 Å, b = 5.896 Å, c = 5.542 Å and beta = 114.48°, with Mg at 2a (0, 0, 0), Fe at 2b (0, 0.5, 0), Fe at 2c (0, 0, 0.5), Sb at 2d (0, 0.5, 0.5), O at 4i (0.2371, 0, 0.4545) and O at 8j (0.0651, 0.2576, 0.7848).", "Another reference, in space group C2/m, lies 341 meV per atom above the crystal. It gives no polarisation, since a point on the way to it couldn't be calculated.", "The reference lies so high that it says little of how firmly the crystal is polar, and no depth is given for the polar well.", "The search found only far references, which take a large shear, or a shift of over 1.2 Å for some atom or 0.56 Å as a root mean square. A real crystal may well not switch by so long a route.", "Of three far references that were found, DFT was given only the nearest two.", "With a U this crystal's electrons have several states, which weren't searched again in the reference. That could therefore lie lower, so its energy, the well's depth and the field aren't given as values. Where a reference slides back into the crystal, it is relaxed again from a symmetric filling of the orbitals, which can leave it tens of meV per atom too high.", "The remaining notes are on the crystal's structure and ground state.", "The crystal's structure is within 0.1 Å of space group R3.", "The crystal's relaxation began in space group R3 with 10 atoms in the primitive cell, and didn't keep that symmetry."]}, "run_times": {"this_property": ["The learned potential PET-OMat, screening of polarisation-switching paths (10 atoms, 3 paths): 18 s on 4 vCPUs (AMD EPYC).", "r²SCAN+U relaxation, 4 runs (10 atoms, spin-polarised): from 31 s (180 k-points, 4 steps) to 1.9 min (210 k-points, 15 steps) on 16 vCPUs (Intel Xeon), summing to 5.2 min.", "r²SCAN+U relaxation, with its SCF unconverged, 2 runs (10 atoms, spin-polarised): 77 s (336 k-points) and 99 s (180 k-points) on 16 vCPUs.", "r²SCAN+U relaxation, 2 runs (10 atoms, spin-polarised): 2.0 min (336 k-points, 2 steps) and 2.2 min (180 k-points, 4 steps) on 16 vCPUs (AMD EPYC).", "r²SCAN+U single point with band energies, 2 runs (10 atoms, 336 k-points, spin-polarised): 1.9 min (bands at 294 k-points) and 3.7 min (bands at 29 k-points) on 16 vCPUs.", "r²SCAN+U single point with Berry-phase polarisation, with its SCF unconverged, 6 runs (10 atoms, 392 k-points, spin-polarised): 76 s to 5.9 min each on 16 vCPUs, summing to 21 min.", "r²SCAN+U single point with band energies, 2 runs (10 atoms, 336 k-points, spin-polarised): 12 s (bands at 29 k-points) and 28 s (bands at 294 k-points) on 16 vCPUs.", "r²SCAN+U single point with Berry-phase polarisation, 4 runs (10 atoms, 392 k-points, spin-polarised): 17 to 50 s each on 16 vCPUs, summing to 2.4 min.", "r²SCAN+U single point with Berry-phase polarisation, 2 runs (10 atoms, 392 k-points, spin-polarised): 3.7 to 4.4 min each on 16 vCPUs (Intel Xeon).", "Together these used 13 vCPU-hours."]}}